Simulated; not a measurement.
{"formula": "PtCuAgAu", "space_group": "P4mm", "property": "plasma frequency and Fermi velocity", "method": {"name": "r²SCAN", "program": "The DFT code and BoltzTraP2 26.3.1", "known_error": "In our tests on 28 metals, its plasma frequencies missed the measured ones by 13% in the median and were mostly too high, most of all in the magnets Fe and FeSn, at 1.7 and 2.6 times the measured."}, "notes": ["BoltzTraP2 interpolated the bands from 288 irreducible k-points. The sums over the Fermi surface are at 300 K, without spin–orbit coupling. The plasma frequency is Drude's, unscreened. All electrons are taken to have one mean free path λ, which isn't calculated. Correlations that make electrons heavier are left out."], "values": {"plasma_frequency_eV": 6.84, "rms_fermi_velocity_1e5_m_per_s": 9.34, "resistivity_times_mean_free_path_1e-16_ohm_m2": 10.0, "lowest_plasma_frequency_eV": 6.05, "highest_plasma_frequency_eV": 7.21, "resistivity_times_mean_free_path_along_best_axis_1e-16_ohm_m2": 8.69, "resistivity_times_mean_free_path_along_worst_axis_1e-16_ohm_m2": 14.3}, "structure": {"cell": {"a": 2.833, "c": 7.644}, "sites": [["Pt", "1a", 0, 0, 0], ["Cu", "1b", 0.5, 0.5, 0.2173], ["Ag", "1b", 0.5, 0.5, 0.7323], ["Au", "1a", 0, 0, 0.4518]], "relaxed_in": "r²SCAN", "starting_structure": "a calculated one from the Alexandria database"}, "ground_state": {"method": "r²SCAN", "program": "dft", "energy_above_hull_meV_per_atom": 40, "magnetic_order": "none"}, "notes_on_the_results": {"notes": ["The plasma frequency is 7.21 eV in the ab plane and 6.05 along c, with a root mean square of 6.84. On their own k-mesh, these sums have 0.32 states per eV and atom at the Fermi level.", "The resistivity times λ is 8.69 × 10⁻¹⁶ Ω m² in the ab plane and 14.3 along c, with a harmonic mean of 10.0."]}, "run_times": {"this_property": ["r²SCAN single point with band energies, 3 runs (4 atoms, 726 k-points): from 15 s (bands at 126 k-points) to 26 s (bands at 320 k-points) on 4 vCPUs (AMD EPYC), summing to 61 s.", "BoltzTraP2, band interpolation and Boltzmann transport, 2 runs (4 atoms, 5 bands): 8 s (126 irreducible k-points) and 10 s (288 irreducible k-points) on 4 vCPUs (AMD EPYC).", "Together these used 5.3 vCPU-minutes."]}}